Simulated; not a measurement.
{"formula": "CaBiTeO6", "space_group": "P-31c", "property": "a calculation that gave no result", "of": {"calculation": "magnetocrystalline anisotropy", "settings": {"functional": "r2SCAN", "self-consistent": false}}, "method": {"name": "magnetocrystalline anisotropy, for the crystal as relaxed in r²SCAN", "program": "dft"}, "notes": ["The remaining notes are on the crystal's structure and ground state.", "Without a U, r²SCAN can turn an insulating oxide or halide with moments into a metal.", "r²SCAN can give a metal moments that are too large, or that the real one lacks, and can choose the wrong order.", "By the formula's charges, its Bi or Te has a partly filled s shell, so in the real crystal those ions may split into two valences, and have no moments. In our tests the lowest forms of BaBiO₃, SrBiO₃ and BiO₂ had two Bi sites and no moments."], "caution": "The crystal's structure or ground state is in some doubt; see the notes after the results.", "structure": {"cell": {"a": 5.537, "c": 9.727}, "sites": [["Ca", "2b", 0, 0, 0], ["Bi", "2c", "1/3", "2/3", 0.25], ["Te", "2d", "2/3", "1/3", 0.25], ["O", "12i", 0.0414, 0.3821, 0.6369]], "relaxed_in": "r²SCAN", "starting_structure": "a calculated one from the Alexandria database"}, "ground_state": {"method": "r²SCAN", "program": "dft", "energy_above_hull_meV_per_atom": 97, "magnetic_order": "ferromagnetic", "kind_of_order_is_decided_in_this_method": false}, "notes_on_the_results": {"notes": ["The anisotropy is not settled, since the spins' response to spin–orbit coupling could not be solved.", "The remaining notes are on the crystal's structure and ground state.", "The magnetic order is undecided, since a rougher run with opposed spins, which are slight within the atomic spheres, ended near or below parallel spins and wasn't followed up."]}, "run_times": {"this_calculation": ["r²SCAN single point with force-theorem magnetic anisotropy, stopped by an error (18 atoms, 196 k-points, spin-polarised): 38 s on 16 vCPUs (AMD EPYC)."]}}